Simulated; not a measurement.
{"property": "capture of carriers at a defect's level", "host": "wurtzite AlN", "formula": "AlN", "space_group": "P6_3mc", "defect": "O on a site of N next to Zn on a site of Al", "symbol": "O_N–Zn_Al", "level": "(+1/0)", "series": ["Capture at the levels of O_N–Zn_Al in wurtzite AlN", "Capture at the (+1/0) level of O_N in wurtzite AlN, alone and with a neighbouring defect", "Capture at the (+1/0) level of Zn_Al in wurtzite AlN, alone and with a neighbouring defect"], "method": "Every value is calculated by DFT, and not measured, in our plane-wave PAW DFT code. Each is under its method's name: the screened hybrid HSE06; DD-r²SCAN, which is r²SCAN with a share of 1/ε∞ = 0.236 of unscreened exact exchange; the middle-range hybrid HISS; or plain r²SCAN, whose gap is too narrow. The cell has 160 sites, on r²SCAN's lattice, with one mean-value k-point and smooth cutoffs centred on 510 eV (HSE06 and HISS) and 540 eV (DD-r²SCAN and r²SCAN). Each charge's start came from a search of many sites, shapes and spins in r²SCAN and HSE06, on an earlier build. HSE06 relaxed those starts. To find two states that a downhill path joins, one charge's structure is then given the other charge and relaxed. Each method relaxed both states at those spins, and followed each along the line through the minima, with closed shells kept unpolarised. Lower electronic states were searched for at both minima's structures, and not at the other points. The points take a looser SCF tolerance than the default, which moved a test's energy by under 0.2 meV. Where the carrier leaves its orbital on the defect, the difference of the two curves is extended as a straight line. Levels have Kumagai and Oba's correction (Phys. Rev. B 89, 195205), and count from that method's own band edges. The ions beyond the cell are added, as a second vibration that a point charge displaces, to the relaxation energies, Huang–Rhys factors, light, barriers and cross-sections. Cross-sections follow Alkauskas, Yan and Van de Walle (Phys. Rev. B 90, 075202), on each method's anharmonic curves. All take HSE06's electron–phonon coupling with the bands within 26 meV of the edge, uncorrected for the cell's charge, and a point charge's Sommerfeld factor at HSE06's harmonic mean mass. That analysis is by our own code. There is no spin–orbit coupling, dispersion term, vibrational entropy or narrowing of the gap by vibrations.", "lab_check": {"result": "This kind missed most of the marks that were set before it was compared with measurements. Only its levels passed. The figures are HSE06's, mostly for Si, Ge and GaN, and no gate oxide or silicon nitride was checked.", "levels": "Passed in HSE06 and DD-r²SCAN, and missed in the other two. 55 of 57 were found, and missed by 0.13 eV on average (10% of the gap), and by up to 0.67. DD-r²SCAN's missed by 0.13, HISS's by 0.18 and r²SCAN's by 0.28. Differences within a host missed by 0.14 eV, which is 90% of their mean size, though those over 0.2 eV had the right sign in 93% of pairs. The only three in oxides (Ga₂O₃ and ZnO) were all about 0.4 eV too shallow (34 to 71% of their depth). HSE06's gaps of GaN and AlN are 8% too narrow, and the other hybrids' 5 to 16% too wide. Oxides' gaps may be further off.", "relaxation_energies": "Missed. 20 were too large by 0.17 eV on average (53% of the measured mean), as an offset and not a factor, and the other hybrids' were larger still. In GaN about 0.07 eV of that comes from how the measured ones are defined. Changes within a host were good to 28%, and those over 0.1 eV had the right sign in 96% of pairs. Ten phonon energies were 37% too low, largely as they leave out the ions beyond the cell.", "light": "Missed. All 16 energies were too low, by 0.45 eV on average (17%; DD-r²SCAN's missed by 12% and HISS's by 11%) and by up to 1.3 in ZnO, though changes over 0.2 eV within a host all had the right sign. Ten widths in GaN were within 11% on average, but their order was unreliable.", "cross_sections": "Missed badly. 30 of 44 got a value. The 16 that release under three times their relaxation energy were off by a median factor of 10, and by up to 10⁵. The other 14 were off by a median factor of about 6,000, and by up to 10¹⁰ or more, nearly all too low, as were all 7 at attractive centres.", "barriers": "Missed. The cross-sections' own had a value for only 11, which missed by 0.02 eV on average, or as much as their size. Of the 16 classical barriers on the curves, 8 were under 0.1 eV, and the rest were 0.12 to 2.3 eV. So a high barrier or a small cross-section here doesn't show that the real capture is slow."}, "known_error": "A random sample, of 69 levels of 25 defects, was repeated in HSE06 in a cell about twice as large, at one k-point. In gaps over 2 eV the levels moved by 0.3% of the gap on average, the relaxation energies by 1.5% of their mean and the barriers by 5% of theirs. In narrower gaps those were 1.3%, 7% and 27%, the last mostly in a few cases. Cross-sections typically moved under twofold, but at worst by over 10⁵ (in Ge). By the later, fuller set of those repeats, about one in nine distances between the minima, and one in seven Huang–Rhys factors, moved by 10% or more. Searching 26 crossings in all coordinates changed their barriers by about 20% of their mean, and lowered 5 by over 0.1 eV. In a small cell, VASP's HSE06 repeated 172 sums of the two relaxation energies to 0.3% of their mean in the wider gaps, and to 0.5% in the narrower. In one more it ended in another electronic state, and was 55% higher. A barrier that rests on an extended curve is rough. Searching 61 defects again, with three times the random moves, found a lower state at 7 of their 183 stable charges (4%).", "definitions": "Q is the mass-weighted distance along the straight line from the higher charge's minimum (x = 0) to the lower's (x = 1). A charge's relaxation energy is its energy at the other's structure above its own minimum. Its phonon energy is from the cell's curvature along Q about that minimum, and its Huang–Rhys factor counts the phonons in its relaxation. A barrier on the curves is the least classical energy at which the two states meet, with the carrier at its band's edge. Tunnelling or a crossing off the line can make a real activation energy far lower, and a repulsive centre's field adds to it. Marcus's is (released − λ)²/4λ, for the mean relaxation energy λ, where the two are within twofold. A capture is inverted if it releases more than the final charge's relaxation energy. Light's energies are vertical ones, between the level and that band's edge. They're given where they lie in the gap and both charges keep the carrier on the defect, and don't show that it glows. A width is at half height, for a Gaussian. It takes one vibration along the line for all those in the cell, and so is narrower than they would give wherever soft and stiff ones both take part. A cross-section is for direct capture by many phonons alone, into one final structure, and is the coefficient over √(3kT/m), with the density-of-states mass. It leaves out capture through excited or hydrogen-like states, other vibrations, Auger capture and light, so a real one can be far larger. The carrier is taken to be in its band, though many oxides trap holes by themselves. A host's atom between the sites, with an empty site beside it, has sometimes just swung aside by about 1 Å, with its bonds whole. A small v is a vacancy.", "notes_with_values_in_HSE06_unless_they_name_another_method": ["Some of these results are doubtful; see the notes after them."], "band_gap_eV": {"HSE06": 5.59, "DD-r²SCAN": 6.65, "HISS": 6.62, "r²SCAN": 4.91}, "level_above_valence_band_eV": {"HSE06": 0.2, "DD-r²SCAN": 0.67, "HISS": 0.54, "r²SCAN": -0.08}, "distance_between_the_minima_u½Å": {"HSE06": 1.44, "DD-r²SCAN": 1.76, "HISS": 2.07, "r²SCAN": 0.94}, "longest_move_of_an_atom_Å": {"HSE06": 0.15, "DD-r²SCAN": 0.19, "HISS": 0.23, "r²SCAN": 0.08}, "part_of_each_relaxation_energy_from_ions_beyond_the_cell_eV": 0.2, "states": [{"charge": 1, "net_spin_μB": 1, "structure_in_HSE06": "One Zn lies on a 4-fold site of Al, with 3 N at 1.92 to 2.13 Å and 1 O at 2.15 Å. One O lies on a 4-fold site of N, with 3 Al at 1.88 to 1.91 Å and 1 Zn at 2.15 Å. Those two atoms are 2.15 Å apart.", "relaxation_is_a_rough_one_from_an_extended_curve_in": "HSE06 and r²SCAN", "relaxation_energy_eV": {"HSE06": 0.52, "DD-r²SCAN": 0.61, "HISS": 0.73, "r²SCAN": 0.37}, "phonon_energy_meV": {"HSE06": 36, "DD-r²SCAN": 34, "HISS": 32, "r²SCAN": 39}, "Huang_Rhys_factor": {"HSE06": 11.0, "DD-r²SCAN": 14.0, "HISS": 18.0, "r²SCAN": 6.1}}, {"charge": 0, "net_spin_μB": 0, "structure_in_HSE06": "One Zn lies on a 4-fold site of Al, with 3 N at 1.96 to 1.98 Å and 1 O at 2.24 Å. One O lies on a 4-fold site of N, with 3 Al at 1.87 to 1.89 Å and 1 Zn at 2.24 Å. Those two atoms are 2.24 Å apart.", "relaxation_energy_eV": {"HSE06": 0.67, "DD-r²SCAN": 0.85, "HISS": 1.0, "r²SCAN": 0.44}, "phonon_energy_meV": {"HSE06": 45, "DD-r²SCAN": 44, "HISS": 43, "r²SCAN": 49}, "Huang_Rhys_factor": {"HSE06": 12.0, "DD-r²SCAN": 16.0, "HISS": 20.0, "r²SCAN": 6.7}}], "electron_capture": {"reaction": "O_N–Zn_Al(+1) + e⁻ → O_N–Zn_Al(0)", "centre": "attractive", "energy_released_eV": {"HSE06": 5.39, "DD-r²SCAN": 5.98, "HISS": 6.07, "r²SCAN": 4.98}, "barrier_on_the_curves_eV": {"HSE06": "over 2.5", "DD-r²SCAN": "over 2.5", "HISS": "over 2.5", "r²SCAN": "over 2.5"}, "Marcus's_barrier_eV": {"HSE06": "over 2.5", "DD-r²SCAN": "over 2.5", "HISS": "over 2.5", "r²SCAN": "over 2.5"}, "emitted_light_eV": {"HSE06": 4.72, "DD-r²SCAN": 5.14, "HISS": 5.07, "r²SCAN": 4.54}, "its_width_at_0_K_eV": {"HSE06": 0.5, "DD-r²SCAN": 0.54, "HISS": 0.56, "r²SCAN": 0.45}, "absorbed_light_that_frees_the_carrier_eV": {"DD-r²SCAN": 6.6}, "doubts_on_the_cross_section": "In HSE06 the capture releases over three times its relaxation energy, where one vibration gives far too little, and other routes usually take over. The coupling along the line is very weak, as it is where symmetry forbids it, so other vibrations, or a band just past the edge, may carry the capture. An attractive centre often captures much faster through its hydrogen-like states.", "direct_multiphonon_cross_section_at_300_K_cm²": {"HSE06": "under 1e-24", "DD-r²SCAN": "under 1e-24", "HISS": "under 1e-24", "r²SCAN": "under 1e-24"}, "in_HSE06": {"coupling_eV_per_u½Å": 0.0033, "coupling_taken_at": "O_N–Zn_Al(+1)", "Sommerfeld_factor_at_300_K": 11.0}}, "hole_capture": {"reaction": "O_N–Zn_Al(0) + h⁺ → O_N–Zn_Al(+1)", "centre": "neutral", "energy_released_eV": {"HSE06": 0.2, "DD-r²SCAN": 0.67, "HISS": 0.54, "r²SCAN": -0.08}, "barrier_rests_on_an_extended_curve_in": "DD-r²SCAN", "barrier_on_the_curves_eV": {"HSE06": 0.06, "DD-r²SCAN": 0.0, "HISS": 0.02}, "Marcus's_barrier_eV": {"HSE06": 0.06, "DD-r²SCAN": 0.0, "HISS": 0.03, "r²SCAN": 0.14}, "emitted_light_eV": {"DD-r²SCAN": 0.05}, "absorbed_light_that_frees_the_carrier_eV": {"HSE06": 0.88, "DD-r²SCAN": 1.51, "HISS": 1.55, "r²SCAN": 0.36}, "doubts_on_the_cross_section": "A value over 2.7e-14 cm² passes what s-wave scattering allows at 300 K, so it only shows that the capture is very fast.", "direct_multiphonon_cross_section_at_300_K_cm²": {"HSE06": 1.4e-14, "DD-r²SCAN": 1.2e-13, "HISS": 1e-13, "r²SCAN": 1e-16}, "its_range_among_the_hybrids_in_decades": 0.9, "in_HSE06": {"coupling_eV_per_u½Å": 0.11, "coupling_taken_at": "O_N–Zn_Al(+1)", "Sommerfeld_factor_at_300_K": 1.0, "coefficient_at_300_K_cm³_per_s": 1.3e-07, "cross_section_cm²": {"150 K": 1.8e-14, "450 K": 1.3e-14}, "its_activation_energy_near_300_K_eV": -0.01}}, "agreement_between_methods": {"the_level_lies": {"in the gap's lower half": "HSE06, DD-r²SCAN and HISS", "outside the gap": "r²SCAN"}, "the_lower_barrier_on_the_curves_is": {"the hole's": "HSE06, DD-r²SCAN, HISS and r²SCAN"}, "the_electron's_capture_is": {"inverted": "HSE06, DD-r²SCAN, HISS and r²SCAN"}, "the_hole's_capture_is": {"not inverted": "HSE06, HISS and r²SCAN", "inverted": "DD-r²SCAN"}, "range_of_λ_among_the_hybrids_as_percent_of_its_mean": 37}, "atoms_in_HSE06": {"orbital_that_takes_the_carrier": "By Löwdin's projections at x = 0.5 and one k-point, which can make like atoms differ, it has 41% on N3 (mostly p), 11% on N2 (mostly p), 10% on N1 (mostly p) and 6% on Zn1 (mostly d), and 6% on the half of the atoms that is furthest from the defect.", "bonds_and_near_distances_that_change_most_Å_from_+1_to_0": ["N3–Zn1 2.134 → 1.979", "Zn1–O1 2.151 → 2.245", "Al6–N3 1.908 → 1.845", "Al4–N3 1.908 → 1.862", "Al5–N3 1.907 → 1.861", "N1–Zn1 1.920 → 1.964"], "columns": "atom | place at x = 0, in Å from the defect's middle | move to x = 1, in Å | moments at x = 0 and 1, in μB | Bader charges likewise", "nearest_atoms": ["Zn1 | -0.90 0.52 0.28 | -0.02 0.01 0.14 | 0.08 0.00 | 1.14 1.11", "O1 | 0.90 -0.52 -0.28 | 0.02 -0.01 -0.02 | 0.00 0.00 | -1.71 -1.73", "Al1 | 2.37 0.47 0.36 | -0.01 -0.01 0.01 | 0.00 0.00 | 2.50 2.50", "Al2 | 0.78 -2.29 0.36 | 0.00 0.01 0.00 | 0.00 0.00 | 2.50 2.50", "Al3 | 0.78 -0.45 -2.19 | -0.01 0.01 0.01 | 0.00 0.00 | 2.50 2.50", "N1 | -2.43 -0.51 -0.23 | 0.00 0.01 -0.04 | 0.09 0.00 | -2.21 -2.30", "N2 | -0.78 2.37 -0.23 | -0.01 0.00 -0.04 | 0.09 0.00 | -2.21 -2.30", "N3 | -0.80 0.46 2.42 | 0.02 -0.01 -0.01 | 0.47 0.00 | -1.91 -2.30", "Al4 | -0.79 2.32 2.87 | 0.01 -0.06 0.01 | 0.01 0.00 | 2.48 2.48", "Al5 | -2.40 -0.47 2.87 | 0.06 0.03 0.01 | 0.01 0.00 | 2.48 2.48", "Al6 | 0.80 -0.46 2.88 | -0.04 0.03 0.01 | 0.02 0.00 | 2.48 2.48"]}, "curves_in_HSE06": {"columns": "x | Q in u½Å | the cell's energy in eV above its own minimum, of O_N–Zn_Al(+1) | of O_N–Zn_Al(0). Brackets mark a point that the curve leaves out, as one charge's electrons are changing their state there or before it, and a dash one that wasn't obtained.", "points": ["-2.84 | -4.09 | 2.596 | 5.905", "-2.08 | -2.99 | 1.397 | 3.943", "-1.36 | -1.96 | 0.599 | 2.409", "-0.66 | -0.95 | 0.143 | 1.250", "0.00 | 0.00 | 0.000 | 0.472", "0.25 | 0.36 | 0.020 | 0.270", "0.50 | 0.72 | 0.079 | 0.122", "0.75 | 1.08 | 0.175 | 0.031", "1.00 | 1.44 | (0.301) | 0.000", "1.53 | 2.21 | (0.604) | 0.150", "2.06 | 2.96 | – | 0.618", "2.56 | 3.69 | – | 1.421", "3.07 | 4.42 | – | 2.626"]}, "host_crystal": {"primitive_cell_Å": ["3.1071 0.0000 0.0000", "-1.5536 2.6908 0.0000", "0.0000 0.0000 4.9789"], "supercell_matrix": [[-4, 0, 0], [1, -2, 2], [2, 5, 0]], "nearest_image_Å": 12.4, "means_over_directions_in_r²SCAN": {"optical_permittivity": 4.24, "static_permittivity": 8.23, "mean_longitudinal_optical_phonon_meV": 113}, "masses_of_one_band_and_valley_in_HSE06": {"electron": {"density_of_states": 0.3, "harmonic_mean": 0.3}, "hole": {"density_of_states": 1.6, "harmonic_mean": 0.64}}}, "notes_on_the_results": {"notes_with_values_in_HSE06_unless_they_name_another_method": ["In r²SCAN the level lies outside the gap, so one of the two charges would give up its carrier to a band."]}, "run_times": ["HSE06 relaxation and search for lower electronic states in our DFT code, 3 runs (160 atoms): 16 to 24 s each on one H100.", "HSE06 in our DFT code: both charges' relaxations, the points of both curves, and the searches for lower electronic states (160 atoms): 150 s on one H100.", "HSE06 relaxation of the perfect supercell, and band edges in the primitive cell, in our DFT code (160 atoms): 10 s on one H200.", "HSE06 electron–phonon couplings with the band edges in our DFT code (160 atoms): 96 s on one H100.", "DD-r²SCAN in our DFT code: both charges' relaxations, the points of both curves, and the searches for lower electronic states (160 atoms): 188 s on one H100.", "DD-r²SCAN relaxation of the perfect supercell, and band edges in the primitive cell, in our DFT code (160 atoms): 15 s on one H200.", "HISS in our DFT code: both charges' relaxations, the points of both curves, and the searches for lower electronic states (160 atoms): 214 s on one H100.", "HISS relaxation of the perfect supercell, and band edges in the primitive cell, in our DFT code (160 atoms): 26 s on one H200.", "r²SCAN in our DFT code: both charges' relaxations, the points of both curves, and the searches for lower electronic states (160 atoms): 488 s on 32 vCPUs (Intel Xeon 6975P-C).", "r²SCAN relaxation of the perfect supercell, and band edges in the primitive cell, in our DFT code (160 atoms): 20 s on one H200."]}